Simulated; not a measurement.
{"formula": "Na2Li2NiF6", "space_group": "P-31m", "property": "refractive index and optical absorption", "method": {"name": "r²SCAN+U by independent particles, moved to HSE06's gap, without excitons, local fields, phonons or spin–orbit coupling", "program": "dft", "known_error": "We have no test on magnets, and in our tests on 54 other crystals with direct gaps over 1.2 eV, it missed the refractive index measured below the gap by 3% on average."}, "notes": ["In a magnet one shift for all transitions is crude, and those within an ion's own shell, which colour many such crystals, are missing.", "The onsets share the error of HSE06's gap. In our tests on 44 magnetic insulators of 3d metals, HSE06 missed the measured gap, mostly an edge of absorption, by 0.7 eV on average, and was usually too wide.", "The remaining notes are on the crystal's structure and ground state.", "In our tests on five chlorides and bromides, the gap in r²SCAN with a U was up to 1.5 eV too narrow. We have tested no fluoride, whose gap may be several eV too narrow.", "r²SCAN+U can choose the wrong magnetic order, or give one to a crystal that really has none."], "caution": "Some of these results are doubtful; see the notes after them.", "values": {"refractive_index_at_long_wavelengths": 1.4, "electronic_permittivity": 1.97, "refractive_index_at_589_nm": 1.41, "birefringence_at_long_wavelengths": 0.004, "birefringence_at_589_nm": 0.004, "abbe_number": 91, "onset_of_direct_absorption_at_1_per_μm_eV": 6.7, "onset_above_band_gap_eV": 0.1, "onset_of_direct_absorption_at_10_per_μm_eV": 8.15, "direct_absorption_at_589_nm_per_μm": 0, "efficiency_of_an_ideal_solar_cell_0.5_μm_thick_by_direct_absorption_percent": 0.0}, "structure": {"cell": {"a": 5.054, "c": 5.288}, "sites": [["Na", "2c", "1/3", "2/3", 0], ["Li", "2d", "1/3", "2/3", 0.5], ["Ni", "1b", 0, 0, 0.5], ["F", "6k", 0.3362, 0, 0.2918]], "relaxed_in": "r²SCAN+U (U = 2.4 eV on Ni)", "starting_structure": "a calculated one from the Alexandria database"}, "ground_state": {"method": "r²SCAN+U", "program": "dft", "energy_above_hull_meV_per_atom": 44, "magnetic_order": "ferromagnetic", "kind_of_order_is_decided_in_this_method": false}, "notes_on_the_results": {"notes": ["Every transition is moved up by 1.09 eV, which makes the least direct gap 6.60 eV, as in HSE06. That is also its band gap.", "The transition across r²SCAN+U's least direct gap, at L, is forbidden or nearly so: its Kane energy 2|p|²/m is under 0.01 eV. No transition at that point up to 3.0 eV higher has a mean Kane energy of 1 eV.", "Some polarisation reaches 1 per μm at 6.69 eV, but from 6.79 to 8.01 eV none does, and only at 8.02 eV do they all. By axis, it is first reached at 6.69 eV across c and 8.02 eV along c. In between, the strongest absorption falls back to 0.00 per μm, at 6.99 eV.", "Up to 14 eV, the mean ε₂, smoothed by 0.1 eV, has peaks of 1.0 at 9.3 eV and 0.93 at 10.2 eV.", "A weaker band lies below the main absorption, and the onset at 1 per μm may be either's.", "The remaining notes are on the crystal's structure and ground state.", "The magnetic order is undecided, since the lowest states are too close to rank with confidence.", "The gap depends on the order: in r²SCAN+U and on the same k-points, another state, with opposed spins and no net moment, has a gap that is 0.06 eV wider."]}, "run_times": {"this_property": ["HSE06 single point with band energies (11 atoms, 4×4×4 k-mesh, bands at 1 k-point, spin-polarised): 24 s on 16 vCPUs (Intel Xeon).", "r²SCAN+U single point with independent-particle optics (11 atoms, 8×8×8 k-mesh, 79 bands, k·p interpolation between the k-points, spin-polarised): 1.7 min on 4 vCPUs (Intel Xeon).", "r²SCAN+U single point with independent-particle optics (11 atoms, 8×8×8 k-mesh, 1 k-point for the optics, 26 empty bands, spin-polarised): 68 s on 4 vCPUs (Intel Xeon).", "Together these used 18 vCPU-minutes."]}}